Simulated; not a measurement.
{"material": "amorphous Zn₄₉Ge₂₂Hf₁₇Sn₁₂ oxide", "nominal_atomic_percent": {"Ge": 8.76, "Hf": 6.77, "O": 60.16, "Sn": 4.78, "Zn": 19.52}, "how_its_cells_were_made": "The learned potential PET-MAD-S 1.6 cooled 6 melts of about 102 atoms (starting temperature 3100 to 3700 K) at 68 to 81 K/ps, with its pressure corrected to DFT's, to 45% of their starting temperature, and then to 300 K in a few ps. VASP, in r²SCAN+rVV10 without spin, then relaxed each glass's atoms and volume at 0 K. Springs kept the hot anions from pairing. So fast a quench leaves more disorder than a real glass has, and the composition may really crystallise or unmix.", "cell": "Number 2 of 6. One cell's values scatter about the glass's.", "atoms_in_the_cell": {"Ge": 9, "Hf": 7, "O": 62, "Sn": 5, "Zn": 20}, "structure": {"method": "A learned potential's quench, last relaxed in r²SCAN+rVV10 by our DFT code.", "cubic_cell_side_angstrom": 10.627, "positions_angstrom": {"Ge": [[9.29, 0.02, 0.73], [6.21, 10.51, 6.29], [0.49, 0.55, 6.2], [6.98, 7.0, 1.77], [3.53, 3.64, 4.98], [3.78, 0.07, 10.0], [8.46, 0.25, 3.87], [1.91, 6.08, 0.86], [0.96, 0.7, 3.31]], "Hf": [[6.81, 8.99, 9.6], [6.02, 3.37, 7.02], [8.46, 1.59, 8.47], [6.61, 5.48, 4.75], [1.49, 6.39, 8.43], [3.74, 3.5, 9.42], [9.62, 9.17, 7.99]], "O": [[3.02, 1.66, 10.12], [8.96, 8.13, 6.42], [2.07, 4.33, 8.45], [3.32, 10.25, 8.38], [7.16, 10.18, 4.83], [0.06, 0.26, 1.75], [6.19, 9.22, 7.46], [4.73, 4.67, 5.78], [10.49, 5.47, 7.33], [2.74, 6.59, 9.94], [8.19, 1.93, 3.49], [3.26, 4.14, 3.32], [9.9, 2.99, 5.89], [4.3, 2.47, 7.75], [8.02, 10.32, 8.66], [8.75, 9.11, 0.07], [6.27, 8.44, 0.97], [2.87, 7.17, 7.25], [2.95, 4.36, 0.67], [5.36, 3.28, 0.13], [6.04, 5.88, 0.77], [5.97, 4.43, 3.17], [8.33, 1.47, 0.05], [2.5, 1.37, 2.49], [0.36, 6.88, 4.41], [1.99, 4.23, 5.6], [5.65, 1.23, 2.41], [7.35, 3.26, 8.54], [4.48, 9.46, 3.07], [1.6, 9.64, 3.47], [8.15, 10.18, 2.3], [5.54, 0.09, 10.23], [6.77, 1.37, 7.03], [8.12, 7.64, 8.81], [10.58, 10.61, 9.78], [8.49, 5.15, 9.94], [8.72, 5.37, 4.42], [0.42, 2.54, 3.34], [10.05, 2.98, 8.8], [9.21, 4.21, 2.08], [0.41, 5.63, 10.42], [1.43, 1.64, 7.47], [1.73, 1.02, 5.05], [5.08, 4.81, 8.55], [7.01, 3.42, 5.27], [0.77, 9.46, 6.65], [0.71, 2.74, 0.48], [1.18, 7.74, 1.32], [0.29, 7.94, 9.02], [4.34, 2.1, 4.99], [2.96, 7.53, 4.24], [9.6, 0.55, 7.11], [7.21, 5.4, 6.85], [5.22, 7.8, 9.1], [2.96, 9.56, 0.46], [4.53, 10.26, 5.78], [5.61, 7.1, 5.84], [1.14, 5.24, 2.32], [6.53, 7.11, 3.44], [3.54, 6.72, 1.7], [8.71, 6.92, 1.58], [10.1, 0.17, 4.49]], "Sn": [[0.73, 3.56, 7.12], [1.86, 3.24, 2.06], [2.81, 8.52, 2.37], [9.85, 3.98, 0.19], [9.34, 3.45, 4.01]], "Zn": [[8.66, 4.94, 8.01], [6.59, 4.64, 9.96], [3.37, 0.99, 6.82], [9.36, 7.08, 10.35], [9.71, 6.5, 5.76], [4.77, 8.26, 4.61], [4.13, 8.67, 7.67], [1.05, 9.13, 10.53], [6.25, 2.57, 3.65], [4.73, 4.64, 1.75], [2.01, 5.83, 4.11], [6.33, 1.71, 0.63], [4.02, 0.73, 3.57], [7.18, 7.45, 7.01], [1.33, 8.47, 5.07], [1.05, 1.55, 9.56], [6.15, 9.96, 2.18], [9.94, 6.2, 2.83], [4.53, 7.08, 0.04], [4.53, 6.13, 7.23]]}}, "density": {"method": "The volume that VASP's r²SCAN+rVV10 gave after the learned potential's quench.", "known_error": "It was 4% from the measured density (root mean square) in 45 oxide glasses and dense films.", "g_per_cm3": 6.64}, "thermal_conductivity": {"method": "Calculated by the harmonic theory of Allen and Feldman, in r²SCAN+rVV10 without spin, by our plane-wave PAW DFT code. That relaxed the cell's atoms again at its volume, to 0.003 eV/Å, and found its force constants by perturbation theory, at 500 eV and Γ. They were interpolated to 4×4×4 wavevectors, with the long-ranged forces of the Born charges. A mode's diffusivity sums its couplings to the others by the heat flux, and we gave that sum's delta function a Gaussian's standard deviation of 1 meV, which is four spacings of the lower half of the modes. The modes have Bose–Einstein statistics, and the structure is frozen at every temperature. Anharmonicity, the long free paths of sound waves, any electrons' heat and a film's interfaces are left out.", "known_error": "It usually reads low, and it failed its check on films. For about 55 bulk oxide glasses at room temperature, it gave a median 0.8 of the measured value, and 0.65 to 1.1 for eight in ten. About a quarter of those were measured as diffusivities, which we multiplied by our own heat capacities. For 19 oxide and nitride films the median was 0.8 too, but that range was 0.5 to 1.6, and it predicted the changes between one laboratory's films no better than assuming none. In–Zn and In–Ga–Zn oxides read 0.45 to 0.75, and no oxide of Hf or Zr could be checked. Other temperatures are nearly unchecked, and the cold values can be much lower still, as Si₃N₄'s was at 100 K.", "at_300_k_w_per_m_k": 0.839, "along_x_y_and_z_at_300_k_w_per_m_k": [0.842, 0.833, 0.841], "by_temperature_w_per_m_k": {"100 K": 0.452, "150 K": 0.607, "200 K": 0.714, "250 K": 0.787, "300 K": 0.839, "400 K": 0.901, "500 K": 0.936, "600 K": 0.956}}, "dielectric_response": {"method": "Perturbation theory in r²SCAN+rVV10 by our DFT code, on a shifted 2×2×2 mesh, with the ions' part from the harmonic modes at Γ. One soft mode can dominate that part in a cell.", "known_error": "These weren't themselves checked against measurements. In 356 oxide cells both constants were a median 2% above those of a method in VASP, whose static constant erred by about 25% against measured oxides. That one was 1.6 to 1.8 times too high for five of nine films with much La or Zr, and only 0.4 to 0.6 of the four highest measured constants, those of Nb₂O₅, SrTa₂O₆, LaLuO₃ and a bismuth borate.", "electronic_dielectric_constant": 4.07, "static_dielectric_constant": 16.8, "mean_born_charges_e": {"Ge": 3.63, "Hf": 4.83, "O": -2.12, "Sn": 4.06, "Zn": 2.25}}, "run_times": ["r²SCAN+rVV10 relaxation, perturbation theory with a field and Allen–Feldman sums in our DFT code (103 atoms): 804 s on 16 vCPUs (AMD EPYC)."]}